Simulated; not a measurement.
{"formula": "YMg3Au2", "space_group": "Pmc2_1", "property": "Bader charges", "method": {"name": "r²SCAN, with Bader's analysis of the density", "program": "our DFT code", "known_error": "In our tests on over 100 crystals, our DFT code's and VASP's mean charges of an element differed by 0.01 e in the median, and by about 0.3 e at most, in perchlorates, where our DFT code's match a calculation with all the electrons."}, "notes": ["Sites are numbered by element in the order of the structure's list, and are given only where an element's atoms differ by 0.05 e or more.", "A Bader charge is not an oxidation state: in a salt it's usually smaller, and in an alloy it also counts how the atoms share the space.", "Our own script averages the atoms' charges, and gives any maximum of the density on a bond between two like atoms of a non-metal or metalloid to those atoms.", "Electrons between the atoms, as in an electride, count as an atom's unless the density has a maximum there.", "The values leave out spin–orbit coupling."], "values": {"mean_charges_e": {"Y": 1.68, "Mg": 1.47, "Au": -3.04}, "charges_of_unlike_sites_e": {"Au1": -3.07, "Au2": -3.02}, "mean_basin_volumes_Å3": {"Y": 16.7, "Mg": 7.5, "Au": 44.2}}, "structure": {"cell": {"a": 4.245, "b": 8.43, "c": 7.138}, "sites": [["Y", "2a", 0, 0.0831, 0], ["Mg", "2a", 0, 0.3189, 0.3886], ["Mg", "2b", 0.5, 0.1998, 0.669], ["Mg", "2b", 0.5, 0.4198, 0.0605], ["Au", "2a", 0, 0.3799, 0.7695], ["Au", "2b", 0.5, 0.1217, 0.2884]], "relaxed_in": "r²SCAN", "starting_structure": "a calculated one from the Alexandria database"}, "ground_state": {"method": "r²SCAN", "program": "our DFT code", "energy_above_hull_meV_per_atom": 3, "magnetic_order": "none"}, "run_times": {"this_property": ["Our DFT code, r²SCAN single point with Bader charges (12 atoms, 360 k-points): 16 s on 16 vCPUs (AMD EPYC)."]}}